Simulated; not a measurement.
{"formula": "Bi2NiO6", "space_group": "Pnnm", "property": "lattice thermal conductivity", "of": {"temperature_K": 300}, "method": {"name": "the phonons' Boltzmann equation with three-phonon, four-phonon and isotope scattering but none by spins, and wave-like tunnelling between branches, on forces from r²SCAN+U", "program": "The DFT code, phono3py 4.13 and FourPhonon 1.3, with our own scripts for the force constants", "known_error": "In our test of r²SCAN near 300 K on 44 crystals that are bonded in three dimensions, it lay typically 13% above single crystals' measured values and 50% above polycrystals', and one in ten was off by a factor of 2. None of those was a metal or a magnet, or held hydrogen."}, "notes": ["The crystal is taken as perfectly ordered, and any mixing of its elements on one kind of site, as in a solid solution, would usually lower the conductivity, and greatly if their masses differ widely.", "The conductivity is a mean over directions, for the perfect lattice as it is at 0 K, whether or not that survives to this temperature.", "The force constants were fitted to the forces in 40 randomly displaced supercells, without the long-range forces of Born charges, for which the crystal's gap in r²SCAN+U is too narrow.", "The strongest bonds set the cubic forces' share, which says little of a loosely held atom.", "The carriers' medians are weighted by the heat that each mode carries, and that of the free path needn't be the product of the other two. These medians follow whichever modes still carry the heat, so more scattering can raise them.", "The carriers' speed along a direction is only its part that way, and the figures that name no direction are of the mean.", "Branches are counted from the lowest at each wavevector.", "The phonons' mesh has 405 wavevectors, and a listed mode's share of the heat is that of all its equivalent wavevectors together. The modes nearest Γ also stand for the longer waves that the mesh misses, so their shares, and those of the lowest frequencies, depend on the mesh.", "Tunnelling between branches is in the conductivity, and is left out of the shares of the heat and of the medians.", "The grains' walls are taken to scatter every phonon. The values by axis within one grain have the bulk crystal's tunnelling.", "The heat capacity and the diffusivity too are the vibrations' alone.", "Wavevectors q are in the reciprocal axes of the conventional cell.", "The vibrations are calculated without spin–orbit coupling, which can shift them with such heavy atoms.", "The remaining notes are on the crystal's structure and ground state.", "In our tests on oxides of divalent Mn or Ni, the gap in r²SCAN with a U was mostly too narrow, by up to 1.8 eV.", "r²SCAN+U can choose the wrong magnetic order, or give one to a crystal that really has none."], "caution": "The crystal's structure or ground state is in some doubt; see the notes after the results.", "structure": {"cell": {"a": 4.893, "b": 5.418, "c": 8.948}, "sites": [["Bi", "4e", 0, 0, 0.1867], ["Ni", "2c", 0, 0.5, 0], ["O", "4g", 0.1968, 0.178, 0], ["O", "8h", 0.2313, 0.6646, 0.1632]], "relaxed_in": "r²SCAN+U (U = 2.4 eV on Ni)", "starting_structure": "a calculated one from the Alexandria database"}, "values": {"conductivity_W_per_m_K": 13, "conductivity_by_axis_W_per_m_K": {"a": 9.5, "b": 20, "c": 10}, "isotopically_pure_conductivity_W_per_m_K": 13, "conductivity_in_100_nm_grains_W_per_m_K": 6.8, "conductivity_by_axis_within_one_100_nm_grain_W_per_m_K": {"a": 4.9, "b": 10, "c": 5.3}, "frequency_below_which_heat_is_carried_in_100_nm_grains_cm-1": {"50%": 76, "90%": 150}, "percent_of_heat_by_the_lowest_three_branches_in_100_nm_grains": 49, "lattice_thermal_diffusivity_mm2_per_s": 5.3, "isochoric_heat_capacity_MJ_per_m3_K": 2.5, "heat_carriers": {"median_free_path_nm": 94, "median_speed_km_per_s": 2.6, "median_lifetime_ps": 29, "percent_of_heat_capacity_that_carries_half_the_heat": 1.0}, "heat_carriers_along_the_best_direction": {"median_speed_km_per_s": 2.2, "median_lifetime_ps": 29, "percent_of_heat_capacity_that_carries_half_the_heat": 0.71}, "heat_carriers_along_the_worst_direction": {"median_speed_km_per_s": 1.8, "median_lifetime_ps": 32, "percent_of_heat_capacity_that_carries_half_the_heat": 0.53}, "frequency_below_which_heat_is_carried_cm-1": {"50%": 60, "90%": 112}, "percent_of_heat_by_frequency_cm-1": {"0 to 40": 31, "40 to 60": 19, "60 to 80": 22, "80 to 100": 14, "100 to 120": 6, "120 to 140": 3, "140 to 160": 1, "over 160": 4}, "percent_of_heat_by_branch": {"1": 22, "2": 21, "3": 20, "4": 12, "5": 12, "6": 3, "7 to 54": 9}, "modes_that_carry_the_most_heat": [{"branch": 3, "at": "q = (0, 1/9, 0)", "equivalent_wavevectors": 2, "frequency_cm-1": 38, "speed_km_per_s": 5.5, "lifetime_ps": 130, "percent_of_heat": 4.2}, {"branch": 3, "at": "q = (1/9, 1/9, 0)", "equivalent_wavevectors": 4, "frequency_cm-1": 51, "speed_km_per_s": 5.0, "lifetime_ps": 66, "percent_of_heat": 3.4}, {"branch": 3, "at": "q = (0, 0, 1/5)", "equivalent_wavevectors": 2, "frequency_cm-1": 38, "speed_km_per_s": 5.0, "lifetime_ps": 92, "percent_of_heat": 2.8}, {"branch": 4, "at": "q = (1/9, 1/9, 1/5)", "equivalent_wavevectors": 8, "frequency_cm-1": 62, "speed_km_per_s": 4.2, "lifetime_ps": 32, "percent_of_heat": 2.1}, {"branch": 3, "at": "q = (1/9, 0, 0)", "equivalent_wavevectors": 2, "frequency_cm-1": 27, "speed_km_per_s": 3.5, "lifetime_ps": 130, "percent_of_heat": 2.0}, {"branch": 1, "at": "q = (1/9, 1/9, 1/5)", "equivalent_wavevectors": 8, "frequency_cm-1": 28, "speed_km_per_s": 2.4, "lifetime_ps": 85, "percent_of_heat": 1.8}, {"branch": 2, "at": "q = (0, 1/9, 1/5)", "equivalent_wavevectors": 4, "frequency_cm-1": 31, "speed_km_per_s": 2.9, "lifetime_ps": 100, "percent_of_heat": 1.8}, {"branch": 2, "at": "q = (0, 1/9, 0)", "equivalent_wavevectors": 2, "frequency_cm-1": 21, "speed_km_per_s": 3.1, "lifetime_ps": 160, "percent_of_heat": 1.7}], "heat_capacity_weighted_anharmonic_linewidth_percent_of_frequency": 1.1, "cubic_forces_at_classical_thermal_displacements_percent_of_harmonic": 16, "four_phonon_percent_of_heat_carrying_phonons_scattering": 4, "tunnelling_percent_of_conductivity": 1}, "ground_state": {"method": "r²SCAN+U", "program": "dft", "energy_above_hull_meV_per_atom": 45, "magnetic_order": "antiferromagnetic"}, "notes_on_the_results": {"notes": ["The forces are those of the antiferromagnetic state that was calculated, at 0 K. Its spins or orbitals then have less symmetry than the crystal, so the fit averages the force constants over their domains, and misses the harmonic forces by 2.0%. Heat that the spins carry is left out, and so is their scattering of phonons. That scattering would lower the lattice's part, above all where the spins are disordered. In our test at 300 K, MnF₂, MnO and MnTe, and NiO and Fe₂O₃ with a U, came out at 0.7 to 1.4 times their measured conductivities, but Cr₂O₃ at 3.4 times.", "The conductivity would be 4% higher without four-phonon scattering, and unchanged in the relaxation-time approximation.", "Our own correction for the longest sound waves, which phono3py's mesh samples poorly, gives 13% of the conductivity.", "By the fitted force constants, the lowest optical mode at Γ is 52 cm⁻¹, moving the atoms mostly along a, with 91% of its kinetic energy on Bi; and the lowest mode of the waves that double the cell, at q = (0, 0, 1/2), is 37 cm⁻¹, moving the atoms mostly along a, with 82% of its kinetic energy on Bi and 12% on O. Under 40 cm⁻¹ the fit can be off by tens of cm⁻¹, and can hide a weak instability.", "A separate calculation of its harmonic spectrum, by frozen waves, found no imaginary mode at its own wavevectors.", "The remaining notes are on the crystal's structure and ground state.", "Another structure of this formula, one from the Materials Project in space group P4_2/mnm, lies 32 meV per atom below the crystal.", "The ground state's band edges weren't searched for again with spin–orbit coupling, so its gap with that may be too wide."]}, "run_times": {"this_property": ["Drawing of randomly displaced supercells: 3 s on 4 vCPUs (Intel Xeon).", "r²SCAN+U single point, 40 runs (spin-polarised): from 2.6 min (108 atoms, 18 k-points) to 10 min (144 atoms, 20 k-points) on 16 vCPUs (AMD EPYC), summing to 4.9 h.", "r²SCAN+U single point, 4 runs (spin-polarised): from 6.8 min (108 atoms, 48 k-points) to 14 min (180 atoms, 32 k-points) on 32 vCPUs (AMD EPYC), summing to 44 min.", "phono3py and FourPhonon, phonon Boltzmann transport with three-phonon scattering and randomly sampled four-phonon processes, after a fit of force constants to given forces (18 atoms, 405 three-phonon q-points): 3.0 min on 16 vCPUs (Intel Xeon).", "Together these used 102 vCPU-hours."]}}